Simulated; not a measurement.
{"formula": "Nb5Si3", "space_group": "P6_3/mcm", "property": "dilute substitutional solute", "of": {"solute": "Ga"}, "method": {"name": "r²SCAN supercell, relaxed in a fixed cell and corrected for its strain", "program": "dft", "known_error": "In pure non-magnetic metals, plain r²SCAN missed 22 measured heats of solution by 0.13 eV on average and up to 0.5, 32 changes of volume by 0.6 Å³ and up to 3.8, with transition metals' the worst, and 18 bindings with a vacancy by 0.07 eV and up to 0.2, and all three heats at saturation were 0.3 to 0.7 eV too high; no compound was checked."}, "notes": ["One atom of Ga took the place of one of Si or Nb in a supercell of 96 atoms that repeats every 10.5 Å, and the atoms were relaxed in the fixed cell. Each of three unlike sites was calculated.", "An element's sites are numbered in the order in which the structure lists them.", "The remaining notes are on the crystal's structure and ground state.", "A real form can lie above another if it is made at high pressure or temperature. DFT can also misrank two forms, as r²SCAN puts rutile above anatase, and hcp Co above bcc."], "structure": {"cell": {"a": 7.557, "c": 5.25}, "sites": [["Nb", "4d", "1/3", "2/3", 0], ["Nb", "6g", 0.2506, 0, 0.25], ["Si", "6g", 0.607, 0, 0.25]], "relaxed_in": "r²SCAN", "starting_structure": "a calculated one from the Materials Project"}, "values": {"replaces": "Si", "heat_of_solution_from_its_element_eV": -0.63, "chemical_potential_of_the_replaced_atom_for_that_heat_from_its_element_eV": -1.37, "heat_of_solution_at_saturation_eV": 0.59, "change_of_volume_Å3_per_solute_atom": 2.6}, "ground_state": {"method": "r²SCAN", "program": "dft", "energy_above_hull_meV_per_atom": 107, "magnetic_order": "none"}, "notes_on_the_results": {"notes": ["Its heat of solution on Si is −0.63 eV, counted from α-Ga (space group Cmce), so dissolving it gives off heat. By these energies the host lies above a mixture of other phases, and so can't grow in equilibrium. The conditions that those would set stand in for its growth, with a chemical potential, counted from the element at 0 K, of −1.37 eV for Si. The heat would be 1.42 eV on Nb2 and 1.49 eV on Nb1. At saturation the heat on Si is 0.59 eV, with chemical potentials, counted from the elements at 0 K, of −1.22 eV for Ga and −1.37 eV for Si, in equilibrium with solid Nb₃Si₂ from the Materials Project, solid Nb₂Si (structure by analogy) and solid Nb₅GaSi₂ from Alexandria. That heat depends on how stable solid Nb₂Si and solid Nb₅GaSi₂ really are, for which only a predicted structure was used. The higher the heat at saturation, the less dissolves. The host lies 46 meV per atom above its competing phases of other formulas, and is taken as level with them for the chemical potentials, which is a convention: setting them by the host and some of those phases could move a heat by many times that much.", "With the Ga on Si, relaxing moves the nearest atoms: 9 Nb by up to 0.26 Å outwards; 2 Si by 0.03 Å inwards on average. The Ga ends 0.06 Å off the site, and as nearest neighbours has 9 Nb at 2.64 to 3.06 Å and 2 Si at 3.03 to 3.13 Å. By the cell's stress and the host's bulk modulus, each atom of Ga would swell the crystal by 2.6 Å³, or 16% of a mean atom's volume. The solute is set against the supercell relaxed without it, which lies 0.06 eV under the undistorted crystal. This state has no moments, and no run started with one on the solute.", "On Nb2 the Ga would change the volume by +4.3 Å³, ends 1.37 Å off the site, and has 5 Nb at 2.62 to 3.11 Å and 3 Si at 2.65 to 2.96 Å. On Nb1 it would change the volume by −2.9 Å³, and has 2 Nb at 2.56 Å and 6 Si at 2.70 Å.", "No site between the atoms was calculated. Each cell was relaxed again after the Ga had been pushed 0.3 Å off its place, so that no symmetry could hold it. That lowered the cell's energy by 0.06 eV for the lone Ga on Si and 0.21 eV for the lone Ga on Nb2, and the results above are for those forms. A lower form may still have been missed. Zero-point motion and the entropy of vibrations are left out.", "The remaining notes are on the crystal's structure and ground state.", "The crystal lies 107 meV per atom above another structure of this formula, a measured one (COD 1528784) in space group I4/mcm."]}, "run_times": {"this_property": ["Choice of a supercell: 2 s on 16 vCPUs (AMD EPYC).", "r²SCAN single point, 18 runs: from 11 s (16 atoms, 900 k-points) to 12 min (96 atoms, 150 k-points) on 16 vCPUs, summing to 71 min.", "r²SCAN relaxation in a fixed cell, 11 runs (96 atoms, 12 k-points): from 65 s (5 steps) to 3.3 min (11 steps) on 16 vCPUs (AMD EPYC), summing to 20 min.", "Together these used 24 vCPU-hours.", "Its runs, timed or not, include those on the perfect crystal, but not any shared ones behind its elements' energies and its competing phases."]}}